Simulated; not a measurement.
{"formula": "FeTi(PO4)2", "space_group": "P2_1/m", "property": "magnetic ordering temperature, exchange couplings and magnons", "method": {"name": "r²SCAN+U (U = 2.5 eV on Fe and 1.4 eV on Ti) fit to collinear orders' energies, with a classical Monte Carlo", "program": "The DFT code and UppASD 6.0.2", "known_error": "On oxides and fluorides with a U it was mostly too low, and came within a quarter of the measured ordering temperature for 7 of 9 in our first test but only 1 of 11 in a second, where it gave 0.1 to 2 times the measured one, and it was far too high for a ferromagnetic iodide."}, "notes": ["These values belong to the calculated collinear order, which may well not be the real one, and another order would have others.", "The couplings are from the energies of collinear orders, with the relaxed crystal held. 16 runs were made, in cells of up to 48 atoms. The k-meshes have 16 to 36 points.", "The model leaves out anisotropy, which can hold a collinear order against a small gain.", "The Curie–Weiss temperature is much rougher than an ordering temperature, and can have the wrong sign where couplings compete.", "A coupling's neighbours are the number of such pairs that an atom of its first site has, on average.", "With the same couplings, quantum spins S would have mean-field and Curie–Weiss temperatures (S + 1)/S times as large as these classical ones.", "With a U the couplings and magnons may still be too strong. Classical spins order too low, which can hide that in the temperature.", "The remaining notes are on the crystal's structure and ground state.", "In our tests on oxides, the gap in r²SCAN with a U missed measured ones by 0.5 eV on average, and was about as often too wide as too narrow.", "r²SCAN+U can choose the wrong magnetic order, or give one to a crystal that really has none."], "caution": "Some of these results are doubtful; see the notes after them.", "values": {"neel_temperature_K": null, "mean_field_temperature_K": null, "curie_weiss_temperature_K": -11, "model_keeps_the_order": false, "magnon_bandwidth_meV": null, "mean_spins_with_what_they_induce_μB": {"Fe": 4.0}, "chief_couplings": [{"pair": "Fe–Fe", "distance_Å": 4.91, "neighbours": 2, "spins": "opposed", "J_meV": -0.18}, {"pair": "Fe–Fe", "distance_Å": 5.41, "neighbours": 2, "spins": "half opposed", "J_meV": -0.32}, {"pair": "Fe–Fe", "distance_Å": 5.9, "neighbours": 2, "spins": "opposed", "J_meV": -0.91}, {"pair": "Fe–Fe", "distance_Å": 7.57, "neighbours": 2, "spins": "half opposed", "J_meV": -0.02}, {"pair": "Fe–Fe", "distance_Å": 7.68, "neighbours": 4, "spins": "parallel", "J_meV": 0.01}]}, "structure": {"cell": {"a": 4.913, "b": 5.904, "c": 9.848, "beta": 90.04}, "sites": [["Fe", "2e", 0.0439, 0.25, 0.271], ["Ti", "2e", 0.4518, 0.25, 0.7747], ["P", "2e", 0.5737, 0.25, 0.0929], ["P", "2e", 0.8717, 0.25, 0.5978], ["O", "2e", 0.1699, 0.25, 0.6437], ["O", "2e", 0.2698, 0.25, 0.1069], ["O", "2e", 0.6511, 0.25, 0.9411], ["O", "2e", 0.8506, 0.25, 0.4467], ["O", "4f", 0.2859, 0.5523, 0.3317], ["O", "4f", 0.2881, 0.543, 0.8357]], "relaxed_in": "r²SCAN+U (U = 2.5 eV on Fe and 1.4 eV on Ti)", "starting_structure": "a calculated one from the Materials Project"}, "ground_state": {"method": "r²SCAN+U", "program": "dft", "energy_above_hull_meV_per_atom": 26, "magnetic_order": "antiferromagnetic"}, "notes_on_the_results": {"notes": ["They are fitted to E = −Σ J e·e over pairs of unit vectors, so a positive J favours parallel spins. There are 7 couplings, out to 7.7 Å, which take in those of longer bonds. Of the couplings, 2 are too small to tell from none, and taken as none. The fit has no separate term for one bond within that reach, at 7.59 Å, so its coupling is either missing or taken in by others. The fit misses the energies by 0.00 meV per spin, where those energies span 2.5 meV per spin.", "All of one atom's couplings add up to: Fe +2.24 meV. In such a sum each counts as positive where it favours this order. In the model, parallel spins lie 2.5 meV per spin above this order, with the structure held.", "Cooling periodic samples in UppASD finds nothing that counts as another order, but minimising the model's energy in our own scripts finds a coplanar state, such as a spiral, 0.02 meV per spin below this order. That gain is 1.3% of that state's energy. In that state the Fe–Fe pairs at 5.41 Å that are parallel in this order have a mean cosine of −0.09, and the Fe–Fe pairs at 5.41 Å that are opposed in this order have a mean cosine of −0.09.", "In a classical Monte Carlo (UppASD) a sample that wasn't shaped for the lower state orders at 2.6 K, against 8.7 K in mean field. Since that state isn't the collinear order that was calculated, neither of its temperatures is given as a value. In one direction the order has next to no stiffness, so the Monte Carlo's figure depends much on the shape of the sample that was simulated, and isn't given as a value.", "The remaining notes are on the crystal's structure and ground state.", "Another structure of this formula, one from the Materials Project in space group R3, lies 7 meV per atom below the crystal."]}, "run_times": {"this_property": ["r²SCAN+U single point, 14 runs (48 atoms, spin-polarised): from 13 s to 37 s (both of those: 18 k-points) on 16 vCPUs, summing to 4.7 min.", "r²SCAN+U single point, 2 runs (24 atoms, 36 k-points, spin-polarised): 26 to 31 s each on 4 vCPUs (Intel Xeon).", "UppASD, classical Heisenberg Monte Carlo temperature scan with the model's ground state (4 spins and 24 couplings per cell, supercells of some thousands of spins): 45 s on 16 vCPUs (AMD EPYC).", "Together these used 91 vCPU-minutes."]}}